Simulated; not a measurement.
{"material": "amorphous SiO₂/largely crystalline HfO₂ with an oxide layer of 75% Sr and 25% Ge", "family": "dipole layers between amorphous silica and largely crystalline hafnia", "design": {"dopant": "Ge", "codopant": "Sr", "share": 75}, "added_cations_1e14_per_cm2": {"Ge": 1.81, "Sr": 5.44}, "method": "Learned potentials made this structure. NEP89 quenched the two films, and PET-MAD relaxed them, and then, with every mass set to 25 u, melted the middle of the stack at 5000 K, held it at 3200 K for 4.5 ps, cooled it to 1400 K in 9 ps and then to 100 K, and relaxed it. r²SCAN at 500 eV (PAW, Γ point, dipole correction) then relaxed it for up to 12 steps, towards 0.12 eV/Å. Atoms tagged 0 stayed where the potentials put them, and those tagged 2 moved as one body. The undoped stacks' and crystalline oxides' values were calculated beforehand in the DFT code, with the same PAW files. A threshold shift is the vacuum step of a blank, which is the same stack with a layer of HfO₂, less this stack's.", "check_against_measurements": "This method missed its check: for six elements, differences between mean shifts were 0.32 V off, where 0.25 was allowed and predicting no change gives 0.44. That supports a large change's direction, and not its size. The other quantities are unchecked. No measured shift was compared for Ge. Measured with Sr alone, in other stacks: the most negative of five caps of unknown dose (Kirsch et al., Applied Physics Letters, 2008), whose shifts were 0.25 to 0.6 V in size (Sivasubramani et al., VLSI Symposium 2007).", "limits": "There is no silicon channel, gate metal or fixed charge, and the layer was put at the interface by hand. The potentials have no explicit long-range electrostatics. PET-MAD's energies favour large dipoles more than r²SCAN's do, so it probably exaggerates differences between layers. The slab's free faces can set its gap. The melt's height is fixed by an assumed volume for each oxide, which the added thickness mostly repeats.", "note": "This is one small glass. Its step scatters from glass to glass by 0.6 to 1.2 V, depending on the layer, so only the mean of many is a prediction. A state's shares are as the DFT code divides it among the atoms, and another division would give other shares.", "zero_of_the_shifts": "The blank only adds HfO₂ to HfO₂, which should shift nothing, yet its vacuum step lies 0.26 ± 0.05 V from that of the stack with no layer, for an unknown cause. So the zero of these shifts is unsure by about that much, and those from the blank were mostly more negative than the measured ones.", "threshold_shift_of_all_cells_V": {"mean": -0.923, "standard_error": 0.083, "cells": 128, "mean_from_the_stack_with_no_layer": -0.659}, "r2SCAN": {"vacuum_step_hafnia_less_silica_eV": 0.053, "slab_gap_eV": 3.135, "highest_filled_state_shares": {"O": 0.96, "Si": 0.0, "Hf": 0.03, "Sr": 0.0, "Ge": 0.01}, "lowest_empty_state_shares": {"O": 0.57, "Si": 0.42, "Hf": 0.0, "Sr": 0.01, "Ge": 0.0}, "threshold_shift_V": -0.85, "largest_force_left_eV_per_angstrom": 0.084, "dopants": {"Ge": {"effective_coordination_number": 3.82, "oxygen_bond_angstrom": 1.752, "share_of_its_oxygens_on_Si": 0.0, "share_of_its_oxygens_on_Hf": 0.88}, "Sr": {"effective_coordination_number": 5.44, "oxygen_bond_angstrom": 2.505, "share_of_its_oxygens_on_Si": 0.5, "share_of_its_oxygens_on_Hf": 0.62}}, "Si_O_Si_bridges": 42, "oxygens_on_one_Si": 12, "O_O_bonds": 0}, "structure_from_the_learned_potentials": {"cell_angstrom": [10.5, 10.5, 29.0], "elements": "O Si O O Si O O O Si O O O Si Si O O Si O O Si Si Si O O O O O O O Si Si O O Si O Si Si O Si O O O O O O O Si O O Si O Si O Si O Si O O O Si O O O Si O O Si Si O O O O O O Hf O O Hf O Hf O Hf O O Hf O O O O O O Hf O O Hf Hf O O Hf O Hf O O O O O O Hf Hf Hf O Hf O Hf Hf O Hf O O O O Hf O O O Hf Hf O O Hf O O O Hf O O Hf O O O Hf O O O O O O Sr Ge O Sr O O O Sr Sr Sr Ge Sr O O O", "tags": "111010011110011110000000011011011100110100001000111110100110100100001011222122221211212122112121111122112111112221121122112212211222121112221221111111111111111111", "positions_angstrom": [[8.641, 8.335, 13.828], [8.623, 9.824, 13.155], [3.487, 5.429, 8.883], [5.727, 4.44, 7.355], [6.485, 6.702, 11.548], [9.86, 3.636, 5.955], [4.069, 10.345, 7.694], [6.511, 6.572, 8.706], [0.525, 0.647, 11.867], [6.751, 3.766, 9.63], [8.165, 5.661, 14.19], [3.89, 1.062, 5.351], [5.192, 7.603, 6.139], [6.25, 0.941, 12.183], [1.158, 6.864, 13.634], [2.994, 7.647, 9.501], [2.043, 6.298, 9.175], [2.062, 2.992, 5.704], [9.553, 6.292, 6.113], [6.739, 4.906, 8.512], [4.602, 10.347, 6.148], [10.162, 10.208, 6.581], [0.714, 2.523, 7.891], [4.682, 3.587, 5.267], [3.867, 2.398, 7.61], [0.436, 1.641, 13.151], [2.033, 10.468, 11.802], [0.279, 1.008, 5.784], [8.708, 2.099, 8.967], [7.831, 7.951, 9.054], [3.622, 2.554, 5.99], [1.268, 5.98, 10.544], [4.771, 0.318, 11.822], [7.511, 7.156, 14.284], [6.201, 0.14, 6.316], [4.479, 6.776, 8.983], [1.341, 6.111, 15.082], [0.333, 1.464, 10.449], [4.22, 1.172, 8.636], [3.278, 1.176, 9.906], [7.399, 4.626, 5.379], [4.439, 8.884, 5.441], [8.222, 4.952, 7.826], [5.248, 6.187, 5.345], [5.844, 1.413, 8.931], [1.017, 6.368, 7.821], [5.783, 4.693, 5.762], [9.318, 7.638, 8.449], [1.059, 4.528, 14.684], [9.813, 1.79, 14.36], [6.388, 7.366, 13.059], [3.322, 1.068, 11.534], [9.839, 10.016, 12.052], [8.778, 4.847, 6.279], [7.125, 10.166, 12.699], [7.301, 9.563, 6.819], [8.658, 9.953, 6.04], [8.954, 3.065, 13.761], [3.776, 3.133, 19.705], [10.303, 7.266, 7.205], [6.065, 2.202, 13.144], [10.142, 0.188, 8.135], [4.367, 7.405, 7.51], [7.166, 2.164, 9.549], [7.586, 9.566, 8.421], [0.325, 8.695, 6.551], [10.347, 1.604, 8.902], [0.586, 2.57, 6.276], [7.236, 1.521, 11.021], [6.732, 8.081, 6.416], [7.632, 7.652, 10.649], [5.086, 6.886, 10.659], [8.792, 9.612, 21.719], [5.293, 6.889, 21.918], [1.794, 8.363, 23.304], [5.117, 0.464, 18.184], [3.535, 1.968, 23.727], [0.039, 0.527, 22.197], [5.286, 4.36, 21.721], [0.04, 5.776, 22.204], [3.591, 8.397, 19.35], [5.295, 8.363, 23.308], [3.604, 5.566, 20.157], [4.719, 3.363, 17.441], [7.041, 0.525, 22.205], [6.767, 8.402, 19.084], [7.038, 1.965, 23.733], [7.139, 2.962, 15.606], [0.043, 9.658, 23.671], [1.791, 6.889, 21.916], [1.496, 9.862, 15.049], [8.499, 4.277, 19.648], [1.789, 1.639, 21.912], [8.958, 8.017, 17.986], [8.787, 3.112, 23.308], [1.787, 9.395, 19.563], [3.383, 0.376, 20.066], [7.139, 0.185, 20.081], [7.02, 3.891, 13.606], [1.893, 5.71, 18.211], [1.787, 3.111, 23.305], [7.046, 9.659, 23.681], [1.902, 0.212, 17.869], [5.072, 6.333, 18.027], [3.542, 7.219, 23.727], [3.391, 1.323, 16.171], [1.609, 2.759, 18.426], [5.293, 4.561, 19.396], [0.085, 1.439, 18.03], [3.309, 7.19, 17.506], [0.039, 1.964, 23.728], [3.54, 5.776, 22.202], [8.792, 6.89, 21.917], [3.516, 1.684, 18.317], [2.042, 4.348, 19.652], [8.79, 1.642, 21.915], [0.112, 6.772, 18.491], [9.3, 2.881, 18.422], [3.545, 9.661, 23.679], [0.044, 7.217, 23.732], [0.088, 5.273, 20.065], [8.763, 9.43, 19.495], [5.298, 9.61, 21.722], [5.291, 1.638, 21.919], [6.819, 3.198, 19.616], [8.794, 8.363, 23.305], [7.04, 5.774, 22.206], [1.45, 8.227, 17.861], [3.814, 8.897, 16.544], [3.54, 0.525, 22.202], [7.03, 4.407, 23.682], [1.797, 9.61, 21.718], [0.042, 8.231, 19.962], [5.287, 3.113, 23.307], [9.078, 0.078, 17.815], [0.09, 0.378, 19.908], [5.245, 9.615, 19.613], [8.781, 4.362, 21.724], [7.044, 7.215, 23.733], [1.787, 4.36, 21.722], [7.184, 6.841, 17.837], [0.032, 4.407, 23.678], [3.536, 4.41, 23.679], [2.815, 6.322, 15.721], [7.146, 7.416, 15.837], [6.892, 4.816, 17.381], [7.008, 5.727, 20.006], [10.018, 8.922, 15.957], [2.711, 10.187, 16.181], [0.156, 6.522, 16.173], [0.058, 5.021, 12.474], [8.994, 0.353, 14.371], [3.067, 2.378, 12.337], [10.339, 1.972, 15.881], [3.07, 3.122, 14.565], [7.155, 1.588, 17.85], [2.563, 7.862, 11.978], [5.862, 3.992, 16.264], [9.388, 4.346, 16.131], [6.899, 5.169, 11.888], [5.331, 4.54, 14.677], [8.931, 5.623, 18.177]]}, "structure_after_r2SCAN": {"cell_angstrom": [10.5, 10.5, 29.0], "elements": "O Si O O Si O O O Si O O O Si Si O O Si O O Si Si Si O O O O O O O Si Si O O Si O Si Si O Si O O O O O O O Si O O Si O Si O Si O Si O O O Si O O O Si O O Si Si O O O O O O Hf O O Hf O Hf O Hf O O Hf O O O O O O Hf O O Hf Hf O O Hf O Hf O O O O O O Hf Hf Hf O Hf O Hf Hf O Hf O O O O Hf O O O Hf Hf O O Hf O O O Hf O O Hf O O O Hf O O O O O O Sr Ge O Sr O O O Sr Sr Sr Ge Sr O O O", "tags": "111010011110011110000000011011011100110100001000111110100110100100001011222122221211212122112121111122112111112221121122112212211222121112221221111111111111111111", "positions_angstrom": [[8.71, 8.678, 13.716], [8.627, 10.177, 13.106], [3.501, 5.434, 8.918], [5.727, 4.44, 7.355], [6.5, 6.936, 11.461], [9.86, 3.636, 5.955], [4.069, 10.345, 7.694], [6.53, 6.562, 8.717], [0.569, 0.873, 11.849], [6.746, 3.763, 9.62], [8.211, 6.053, 13.99], [3.89, 1.062, 5.351], [5.192, 7.603, 6.139], [6.226, 1.163, 12.205], [1.126, 7.439, 13.374], [2.986, 7.676, 9.449], [2.048, 6.326, 9.173], [2.062, 2.992, 5.704], [9.553, 6.292, 6.113], [6.739, 4.906, 8.512], [4.602, 10.347, 6.148], [10.162, 10.208, 6.581], [0.714, 2.523, 7.891], [4.682, 3.587, 5.267], [3.867, 2.398, 7.61], [0.468, 2.004, 12.988], [2.06, 10.68, 11.843], [0.279, 1.008, 5.784], [8.705, 2.093, 8.939], [7.836, 7.984, 9.014], [3.622, 2.554, 5.99], [1.25, 6.04, 10.507], [4.761, 0.512, 11.871], [7.546, 7.534, 14.123], [6.201, 0.14, 6.316], [4.479, 6.776, 8.983], [1.392, 6.703, 14.811], [0.416, 1.571, 10.383], [4.22, 1.172, 8.636], [3.281, 1.171, 9.889], [7.399, 4.626, 5.379], [4.439, 8.884, 5.441], [8.222, 4.952, 7.826], [5.248, 6.187, 5.345], [5.848, 1.407, 8.906], [1.017, 6.368, 7.821], [5.783, 4.693, 5.762], [9.318, 7.638, 8.449], [1.1, 5.117, 14.447], [9.857, 2.224, 14.169], [6.397, 7.661, 12.918], [3.33, 1.262, 11.523], [9.823, 10.317, 11.993], [8.778, 4.847, 6.279], [7.075, 10.421, 12.806], [7.301, 9.563, 6.819], [8.658, 9.953, 6.04], [8.991, 3.46, 13.523], [3.872, 3.821, 19.426], [10.303, 7.266, 7.205], [6.079, 2.516, 13.035], [10.142, 0.188, 8.135], [4.367, 7.405, 7.51], [7.167, 2.166, 9.522], [7.586, 9.566, 8.421], [0.325, 8.695, 6.551], [10.347, 1.604, 8.902], [0.586, 2.57, 6.276], [7.243, 1.568, 10.999], [6.732, 8.081, 6.416], [7.654, 7.834, 10.599], [5.087, 7.079, 10.595], [8.922, 10.374, 21.374], [5.423, 7.651, 21.574], [1.924, 9.125, 22.96], [5.226, 1.158, 17.845], [3.665, 2.729, 23.383], [0.17, 1.288, 21.853], [5.416, 5.121, 21.377], [0.17, 6.537, 21.86], [3.712, 9.101, 18.988], [5.425, 9.124, 22.964], [3.713, 6.286, 19.811], [4.762, 4.048, 17.17], [7.171, 1.287, 21.861], [6.875, 9.102, 18.788], [7.169, 2.726, 23.388], [7.194, 3.536, 15.414], [0.173, 10.42, 23.327], [1.921, 7.65, 21.572], [1.61, 10.526, 14.76], [8.612, 4.942, 19.342], [1.919, 2.401, 21.568], [9.041, 8.651, 17.695], [8.917, 3.873, 22.964], [1.909, 10.073, 19.244], [3.507, 1.081, 19.731], [7.258, 0.894, 19.736], [7.061, 4.21, 13.421], [2.017, 6.387, 17.868], [1.917, 3.873, 22.961], [7.176, 10.42, 23.337], [2.02, 0.878, 17.552], [5.166, 6.991, 17.712], [3.672, 7.981, 23.383], [3.502, 2.001, 15.863], [1.723, 3.449, 18.102], [5.389, 5.231, 19.108], [0.214, 2.095, 17.78], [3.422, 7.858, 17.167], [0.169, 2.726, 23.384], [3.671, 6.538, 21.858], [8.922, 7.651, 21.573], [3.622, 2.375, 18.013], [2.164, 5.047, 19.325], [8.92, 2.404, 21.571], [0.22, 7.429, 18.175], [9.424, 3.538, 18.152], [3.675, 10.423, 23.335], [0.174, 7.978, 23.388], [0.218, 5.982, 19.732], [8.849, 10.088, 19.185], [5.428, 10.371, 21.378], [5.421, 2.4, 21.574], [6.931, 3.885, 19.35], [8.924, 9.124, 22.961], [7.17, 6.536, 21.862], [1.564, 8.894, 17.525], [3.938, 9.56, 16.19], [3.67, 1.287, 21.858], [7.16, 5.169, 23.338], [1.927, 10.372, 21.374], [0.165, 8.934, 19.627], [5.417, 3.875, 22.963], [9.212, 0.72, 17.54], [0.248, 1.098, 19.611], [5.355, 10.326, 19.284], [8.911, 5.123, 21.38], [7.174, 7.977, 23.389], [1.917, 5.122, 21.378], [7.279, 7.459, 17.628], [0.162, 5.169, 23.334], [3.666, 5.172, 23.335], [2.892, 6.978, 15.365], [7.112, 7.868, 15.616], [6.973, 5.419, 17.14], [7.133, 6.44, 19.657], [10.211, 9.533, 15.74], [2.838, 10.865, 15.873], [0.236, 7.123, 15.915], [-0.162, 5.612, 12.363], [9.022, 0.791, 14.243], [3.12, 2.656, 12.166], [10.404, 2.518, 15.649], [3.116, 3.732, 14.26], [7.284, 2.24, 17.592], [2.796, 8.16, 11.914], [5.926, 4.636, 16.016], [9.486, 4.908, 15.898], [6.958, 5.419, 11.698], [5.389, 5.042, 14.39], [9.046, 6.255, 17.859]]}, "run_times": ["melt and quench of 2 cells with the learned potential PET-MAD, 64 runs (162 atoms): 2,434 to 6,188 s each on 4 vCPUs (AMD EPYC, Intel Xeon).", "r²SCAN relaxation, 128 runs (162 atoms): 106 to 1,242 s each on 16 vCPUs (AMD EPYC, Intel Xeon).", "HSE06 single point, 4 runs (162 atoms): 413 to 866 s each on 16 vCPUs (AMD EPYC, Intel Xeon)."]}